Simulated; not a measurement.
{"formula": "Rb3K4LiCl8", "space_group": "C2/m", "property": "orbital make-up of the electronic states", "method": {"name": "r²SCAN+rVV10, with Löwdin's projections of the states", "program": "our DFT code", "known_error": "In our tests on 61 crystals, our DFT code and VASP agreed within 0.05 eV on a centre and 1 point on a share nine times in ten, but another choice of orbitals often changes a share by 10 to 60% of itself, and typically moves a centre by 0.1 eV, or by 0.3 for an early metal's d and 0.7 for a metal's p."}, "notes": ["Our DFT code projects the states on free atoms' orbitals, made orthogonal by Löwdin's method, and our own script averages over energy, so counts and shares are approximate.", "A shell's centre is the mean energy of the middle 80% of its filled states, over all its element's atoms, and its marks are the means around their 10% and 90% points. Its count includes its share of the bonds, so a formally empty shell has one too.", "Energies are from the valence-band top, and states are counted down to −17 eV. A shell may have gaps between its marks, so its centre is a mean and needn't be a level. Weight in a distant band can pull a mark far out, and the centre too.", "The shares of the highest filled and the lowest empty state are means over any states that are degenerate with them. Those within 0.3 eV can differ, since a flatter band nearby can outweigh that state.", "These states are calculated without spin–orbit coupling, which would split Rb 4p.", "The remaining notes are on the crystal's structure and ground state.", "The gap of a halide in r²SCAN+rVV10 is typically 25 to 35% too narrow, by our tests."], "caution": "Some of these results are doubtful; see the notes after them.", "structure": {"cell": {"a": 15.365, "b": 8.869, "c": 8.802, "beta": 124.89}, "sites": [["Rb", "2a", 0, 0, 0], ["Rb", "4e", 0.25, 0.25, 0], ["K", "2c", 0, 0, 0.5], ["K", "2d", 0, 0.5, 0.5], ["K", "4f", 0.25, 0.25, 0.5], ["Li", "2b", 0, 0.5, 0], ["Cl", "4i", 0.2475, 0, 0.7382], ["Cl", "4i", 0.255, 0, 0.2649], ["Cl", "8j", 0.0043, 0.2782, 0.2344]], "relaxed_in": "r²SCAN+rVV10", "starting_structure": "a calculated one from the Alexandria database"}, "values": {"filled_shells": {"Rb 4p": {"electrons_per_atom": 6.0, "centre_eV": -8.09, "lower_mark_eV": -8.2, "upper_mark_eV": -8.0}, "K 3p": {"electrons_per_atom": 6.0, "centre_eV": -10.9, "lower_mark_eV": -11.7, "upper_mark_eV": -10.6}, "Cl 3p": {"electrons_per_atom": 5.8, "centre_eV": -0.46, "lower_mark_eV": -0.9, "upper_mark_eV": -0.2}}, "shares_within_0.3_eV_of_the_valence_band_top_percent": {"Cl 3p": 98, "the rest": 2}, "shares_within_0.3_eV_of_the_conduction_band_bottom_percent": {"Cl 3p": 2, "the rest": 98}, "shares_of_the_highest_filled_state_percent": {"Cl 3p": 99, "the rest": 1}, "shares_of_the_lowest_empty_state_percent": {"the rest": 100}}, "ground_state": {"method": "r²SCAN+rVV10", "program": "our DFT code", "energy_above_hull_meV_per_atom": 57, "magnetic_order": "none"}, "notes_on_the_results": {"notes": ["The highest energy at which Rb 4p holds most of the states is −7.98 eV, and the next band begins 6.60 eV above that. The highest energy at which K 3p holds most of the states is −10.58 eV, and the next band begins 2.35 eV above that.", "The rest of the states lies in shells that aren't named, such as most elements' outer s, or in no orbital, as between the atoms. At the conduction-band bottom it is so large that the named shells are a poor description. Most metals' empty p shells aren't projected on, so their neighbours' counts and shares take in part of that weight."]}, "run_times": {"this_property": ["Our DFT code, r²SCAN+rVV10 single point with density of states (16 atoms, 4×4×4 k-mesh, 648-point k-mesh for the density of states): 82 s on 16 vCPUs (Intel Xeon)."]}}